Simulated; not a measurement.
{"formula": "CrPt9In2", "space_group": "P4/mmm", "property": "magnetic ground state among collinear orders", "method": {"name": "r²SCAN", "program": "dft", "known_error": "On metals of V to Ni other than oxides and halides in our tests, it told rightly whether a magnet has a net moment or is an antiferromagnet in 82 of 96, made strong magnets' net moments 14% too large on average, and gave moments to 13 of 22 that have no magnetic order. Its competing phases and elements may have used any of our builds. Put on one zero, their energies agreed within 0.13 meV per atom in nine of ten, but about one magnetic run in fifty ended in another state."}, "notes": ["The moments are spins alone, and a site's is that within a sphere whose radius is about 0.4 of its atom's shortest bond.", "A label such as Pt4 counts that element's sites, in the structure's order.", "The values with spin–orbit coupling rest on a further run, with no atom moved and the spins started along c. All the others leave it out.", "r²SCAN puts the magnetic metals Cr, Fe and Co too low in energy beside many of their compounds, so one that has been made can seem unstable, most of all where that element is among its competing phases.", "Plain r²SCAN's moments in the antiferromagnetic metals that we tested were about right where the measured ones are large, but 1 to 2 μB too high where those are about 2 μB or less. Plain r²SCAN also gives moments, small or large, to many metals that have no magnetic order."], "caution": "Some of these results are doubtful; see the notes after them.", "structure": {"cell": {"a": 3.978, "c": 11.916}, "sites": [["Cr", "1a", 0, 0, 0], ["Pt", "1c", 0.5, 0.5, 0], ["Pt", "2e", 0, 0.5, 0.5], ["Pt", "2h", 0.5, 0.5, 0.3291], ["Pt", "4i", 0, 0.5, 0.1578], ["In", "2g", 0, 0, 0.3309]], "relaxed_in": "r²SCAN", "starting_structure": "a calculated one from the Alexandria database"}, "values": {"magnetic_order": "antiferromagnetic", "kind_of_order_is_decided_in_this_method": false, "net_moment_μB_per_formula_unit": 0.0, "site_moments_μB": {"Cr": [2.97, -2.97], "Pt4": [0.04, -0.04]}, "with_spin_orbit": {"sizes_of_spin_moments_μB": {"Cr": 2.99}}, "without_it_on_the_same_k_points": {"sizes_of_spin_moments_μB": {"Cr": 2.95}}, "list_of_orders": [{"order": "the ground state's order (spins opposed in none of the Cr–Cr pairs at 3.98 Å and all at 11.92 Å)", "energy_meV_per_magnetic_atom": -3.1}, {"order": "parallel spins", "energy_meV_per_magnetic_atom": 0}, {"order": "spins opposed in half of the Cr–Cr pairs at 3.98 Å and half at 11.92 Å", "energy_meV_per_magnetic_atom": 4.4}, {"order": "spins opposed in half of the Cr–Cr pairs at 3.98 Å and all at 11.92 Å", "energy_meV_per_magnetic_atom": 11.3}, {"order": "spins opposed in all of the Cr–Cr pairs at 3.98 Å and none at 11.92 Å", "energy_meV_per_magnetic_atom": 36}]}, "ground_state": {"method": "r²SCAN", "program": "dft", "energy_above_hull_meV_per_atom": 3}, "notes_on_the_results": {"notes": ["By their coarse meshes of k-points, the list's energies can be several meV off.", "The magnetic order is undecided, since the lowest states are too close to rank with confidence. One of them has a net moment of 2.5 μB per formula unit, and the values are for another. Spins are parallel out to 11.25 Å, and opposed in all of the Cr–Cr pairs at 11.92 Å and in none at 11.94 Å. The spins form alternating (001) layers, 11.9 Å apart.", "This is the lowest state found from eight collinear starts. The list's distances and energies, per Cr, are from rougher runs with fewer k-points, on the structure relaxed from parallel spins. With the full k-points, and relaxed only where that promised a gain, this state lies 3.3 meV per Cr below parallel spins. Relaxing this order promised next to no gain, so its structure is the one to which the parallel start relaxed. The list leaves out further states, from +13.3 up."]}}